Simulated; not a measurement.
{"formula": "FeNi3", "space_group": "P6_3/mmc", "property": "phonon spectrum", "method": {"name": "harmonic phonons by finite displacements in r²SCAN", "program": "The DFT code for the forces and phonopy 4.13 for the interpolation, with our own scripts for the force constants and sums", "known_error": "In our tests on crystals that r²SCAN makes magnetic metals, the highest optical frequency at Γ, without any longitudinal shift, was typically 4% from the measured one and at worst 19% (12 crystals), but it gave a stable ferromagnet (hcp Co) a large imaginary mode in two programs."}, "notes": ["The force constants are from frozen waves at 12 distinct wavevectors, on a superlattice that is at least 16 Å across.", "The electrons are smeared by 0.15 eV, which weakens any anomaly that comes from the Fermi surface.", "The sums over the modes are given whether or not the crystal survives to each temperature, and leave out anharmonicity, thermal expansion, the electrons' part and the spins' part.", "The k-points can move a metal's low modes far: in our tests a denser mesh raised one by half in one metal, and made a large imaginary one real in another.", "An instability that the Fermi surface causes between the calculated wavevectors could be missed, as could a weak one to a uniform strain.", "The Debye temperature is that of a Debye spectrum with the same mean frequency, and can lie far from the usual one, which rests on the sound waves.", "The dispersion's lines are in the reciprocal axes of the conventional cell, and run from Γ up to the wave that doubles the primitive cell. A point with * is interpolated, which is least sure for the lowest branches, and can make a real mode imaginary.", "The remaining notes are on the crystal's structure and ground state.", "r²SCAN puts the magnetic metals Cr, Fe and Co too low in energy beside many of their compounds, so one that has been made can seem unstable, most of all where that element is among its competing phases.", "r²SCAN can give a metal moments that are too large, or that the real one lacks, and can choose the wrong order."], "structure": {"cell": {"a": 4.977, "c": 4.04}, "sites": [["Fe", "2c", "1/3", "2/3", 0.25], ["Ni", "6h", 0.8352, 0.6704, 0.25]], "relaxed_in": "r²SCAN", "starting_structure": "a calculated one from the Alexandria database"}, "values": {"has_imaginary_modes": false, "highest_frequency_cm-1": 302, "optical_frequencies_at_gamma_cm-1": [143, 143, 149, 164, 164, 175, 180, 180, 215, 215, 231, 233, 251, 251, 268, 268, 273, 284, 284, 296, 302], "frequencies_at_zone_boundary_cm-1": {"M": [108, 108, 115, 120, 180, 180, 189, 193, 200, 201, 208, 215, 233, 233, 235, 236, 242, 250, 251, 266, 271, 271, 279, 284], "A": [110, 110, 110, 110, 190, 190, 190, 190, 192, 192, 193, 193, 193, 193, 196, 196, 234, 234, 290, 290, 294, 294, 294, 294], "L": [155, 155, 166, 166, 178, 178, 181, 181, 181, 181, 190, 190, 228, 228, 231, 231, 261, 261, 264, 264, 279, 279, 286, 286]}, "dispersion_cm-1": {"(ζ, 0, 0)": {"ζ = 0": [0, 0, 0, 143, 143, 149, 164, 164, 175, 180, 180, 215, 215, 231, 233, 251, 251, 268, 268, 273, 285, 285, 296, 302], "ζ = 1/8*": [29, 33, 61, 144, 151, 153, 167, 172, 173, 178, 180, 216, 220, 232, 234, 251, 252, 265, 266, 270, 283, 283, 293, 300], "ζ = 1/4": [58, 63, 117, 139, 160, 166, 169, 177, 179, 180, 192, 214, 230, 234, 236, 250, 257, 258, 258, 266, 275, 278, 287, 295], "ζ = 3/8*": [86, 89, 129, 139, 166, 180, 180, 181, 190, 190, 209, 216, 233, 234, 237, 241, 250, 252, 259, 265, 266, 273, 282, 289], "ζ = 1/2": [108, 108, 115, 120, 180, 180, 189, 193, 200, 201, 208, 215, 233, 233, 235, 236, 242, 250, 251, 266, 271, 271, 279, 284]}, "(ζ, ζ, 0)": {"ζ = 0": [0, 0, 0, 143, 143, 149, 164, 164, 175, 180, 180, 215, 215, 231, 233, 251, 251, 268, 268, 273, 285, 285, 296, 302], "ζ = 1/6*": [67, 77, 129, 151, 152, 161, 164, 182, 183, 189, 198, 218, 225, 232, 241, 253, 254, 258, 258, 262, 273, 274, 286, 294], "ζ = 1/4": [99, 113, 143, 149, 151, 153, 174, 200, 207, 209, 212, 218, 223, 225, 244, 246, 250, 253, 258, 259, 261, 264, 282, 285], "ζ = 1/3*": [120, 134, 134, 145, 145, 146, 196, 196, 211, 214, 214, 222, 237, 237, 240, 240, 242, 247, 250, 250, 265, 265, 281, 281], "ζ = 1/2": [108, 108, 115, 120, 180, 180, 189, 193, 200, 201, 208, 215, 233, 233, 235, 236, 242, 250, 251, 266, 271, 271, 279, 284]}, "(0, 0, ζ)": {"ζ = 0": [0, 0, 0, 143, 143, 149, 164, 164, 175, 180, 180, 215, 215, 231, 233, 251, 251, 268, 268, 273, 285, 285, 296, 302], "ζ = 1/8*": [31, 31, 67, 146, 146, 153, 161, 161, 176, 179, 179, 214, 214, 227, 231, 241, 241, 270, 270, 274, 289, 289, 296, 298], "ζ = 1/4": [60, 60, 131, 143, 143, 163, 163, 164, 178, 180, 180, 210, 210, 219, 224, 224, 224, 277, 277, 278, 288, 295, 295, 296], "ζ = 3/8*": [87, 87, 129, 129, 176, 176, 178, 184, 184, 184, 187, 202, 202, 206, 206, 206, 212, 266, 285, 287, 287, 294, 297, 297], "ζ = 1/2": [110, 110, 110, 110, 190, 190, 190, 190, 192, 192, 193, 193, 193, 193, 196, 196, 234, 234, 290, 290, 294, 294, 294, 294]}}, "density_of_states": {"bin_width_cm-1": 20, "percent_of_modes": [0, 0, 0, 1, 1, 2, 4, 8, 13, 13, 12, 11, 8, 14, 12, 0]}, "mean_frequency_cm-1": 212, "mean_frequency_by_element_cm-1": {"Fe": 209, "Ni": 212}, "debye_temperature_of_the_mean_frequency_K": 406, "widest_gap_cm-1": 0, "zero_point_energy_meV_per_atom": 39.4, "vibrational_free_energy_meV_per_atom": {"50 K": 39, "100 K": 38, "200 K": 25, "298 K": 2, "600 K": -110, "1000 K": -317}, "vibrational_entropy_J_per_K_mol_atoms": {"50 K": 1.0, "100 K": 6.1, "200 K": 17.8, "298 K": 26.5, "600 K": 43.1, "1000 K": 55.7}, "isochoric_heat_capacity_J_per_K_mol_atoms": {"50 K": 3.2, "100 K": 12.4, "200 K": 20.5, "298 K": 22.8, "600 K": 24.4, "1000 K": 24.7}, "isochoric_specific_heat_at_298_K_J_per_g_K": 0.393, "mean_on_site_force_constant_N_per_m": {"Fe": 153, "Ni": 167}, "rms_displacement_along_one_axis_at_298_K_Å": {"Fe": 0.066, "Ni": 0.064}, "rms_displacement_along_one_axis_at_0_K_Å": {"Fe": 0.04, "Ni": 0.039}, "rms_displacement_by_axis_at_298_K_Å": {"Fe": {"c": 0.066, "perpendicular to c": 0.065}, "Ni": {"c": 0.064, "perpendicular to c": 0.064}}}, "measured": ["Measured on FeNi3 (phase not stated): Debye temperature 400 K (calorimetric, approximate value, specific heat)."], "ground_state": {"method": "r²SCAN", "program": "dft", "energy_above_hull_meV_per_atom": 21, "magnetic_order": "ferromagnetic"}, "notes_on_the_results": {"notes": ["The zone's boundary is listed only where a wave doubles the cell. The softest mode there has 75% of its kinetic energy on Ni and 25% on Fe, and moves the atoms mostly perpendicular to c.", "The spectrum has no gap wider than 6 cm⁻¹.", "The forces are those of its calculated ferromagnetic order at 0 K.", "The remaining notes are on the crystal's structure and ground state.", "The crystal lies 21 meV per atom above another structure of this formula, a measured one (COD 9013941) in space group Pm-3m."]}, "run_times": {"this_property": ["r²SCAN single point (8 atoms, 12×12×12 k-mesh, spin-polarised): 36 s on 4 vCPUs (AMD EPYC).", "r²SCAN single point, 48 runs (spin-polarised): from 81 s (8 atoms, 12×12×12 k-mesh) to 29 min (32 atoms, 432 k-points) on 16 vCPUs, summing to 10 h.", "phonopy, phonon spectrum and thermal properties from given force constants (8 atoms): 2 s on 4 vCPUs (AMD EPYC).", "phonopy, phonon density of states from given force constants (8 atoms): 2 s on 4 vCPUs (AMD EPYC).", "phonopy, phonon dispersion from given force constants (8 atoms): 2 s on 4 vCPUs (AMD EPYC).", "Together these used 164 vCPU-hours."]}}